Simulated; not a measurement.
{"formula": "Pd7InSb2As2", "space_group": "I4/mmm", "property": "orbital make-up of the electronic states", "method": {"name": "r²SCAN, with Löwdin's projections of the states", "program": "our DFT code", "known_error": "In our tests on 61 crystals, our DFT code and VASP agreed within 0.05 eV on a centre and 1 point on a share nine times in ten, but another choice of orbitals often changes a share by 10 to 60% of itself, and typically moves a centre by 0.1 eV, or by 0.3 for an early metal's d and 0.7 for a metal's p."}, "notes": ["Our DFT code projects the states on free atoms' orbitals, made orthogonal by Löwdin's method, and our own script averages over energy, so counts and shares are approximate.", "A shell's centre is the mean energy of the middle 80% of its filled states, over all its element's atoms, and its marks are the means around their 10% and 90% points. Its count includes its share of the bonds, so a formally empty shell has one too.", "Energies are from the Fermi level, and states are counted down to −12 eV, or −17 for In 5s, In 5p, Sb 5s, Sb 5p, As 4s and As 4p. A shell may have gaps between its marks, so its centre is a mean and needn't be a level. Weight in a distant band can pull a mark far out, and the centre too.", "Densities of states are of both spins, and are converged to about 5%, except beside narrow peaks and in dips. Those at the Fermi level are averaged over about 0.1 eV, so beside a steep edge they take in its tail.", "The rest of the states lies in shells that aren't named, such as most elements' outer s, or in no orbital, as between the atoms. Most metals' empty p shells aren't projected on, so their neighbours' counts and shares take in part of that weight.", "These states are calculated without spin–orbit coupling, which would split In 5p and Sb 5p."], "structure": {"cell": {"a": 3.906, "c": 30.44}, "sites": [["Pd", "2a", 0, 0, 0], ["Pd", "4e", 0, 0, 0.1983], ["Pd", "8g", 0, 0.5, 0.0692], ["In", "2b", 0, 0, 0.5], ["Sb", "4e", 0, 0, 0.2862], ["As", "4e", 0, 0, 0.1172]], "relaxed_in": "r²SCAN", "starting_structure": "a calculated one from the Alexandria database"}, "values": {"filled_shells": {"Pd 4d": {"electrons_per_atom": 9.3, "centre_eV": -3.21, "lower_mark_eV": -5.1, "upper_mark_eV": -1.5}, "In 5s": {"electrons_per_atom": 1.2, "centre_eV": -5.89, "lower_mark_eV": -8.0, "upper_mark_eV": -0.6}, "In 5p": {"electrons_per_atom": 2.0, "centre_eV": -3.7, "lower_mark_eV": -6.0, "upper_mark_eV": -0.8}, "Sb 5s": {"electrons_per_atom": 1.8, "centre_eV": -9.2, "lower_mark_eV": -10.9, "upper_mark_eV": -3.0}, "Sb 5p": {"electrons_per_atom": 3.1, "centre_eV": -3.18, "lower_mark_eV": -5.8, "upper_mark_eV": -0.7}, "As 4s": {"electrons_per_atom": 1.7, "centre_eV": -11.36, "lower_mark_eV": -12.2, "upper_mark_eV": -4.7}, "As 4p": {"electrons_per_atom": 3.4, "centre_eV": -3.61, "lower_mark_eV": -5.7, "upper_mark_eV": -0.6}}, "states_at_the_fermi_level_per_eV_per_atom": 0.33, "mean_states_per_eV_per_atom_in_ranges_from_the_fermi_level": {"−1.5 to 0 eV": 0.59, "−0.3 to 0 eV": 0.34, "0 to 0.3 eV": 0.28, "0 to 1.5 eV": 0.39}, "shares_at_the_fermi_level_percent": {"Pd 4d": 31, "Sb 5p": 24, "As 4p": 24, "In 5p": 5, "Sb 5s": 4, "In 5s": 3, "As 4s": 1, "the rest": 10}, "states_at_the_fermi_level_per_eV_per_atom_of_its_element": {"Pd 4d": 0.17, "In 5s": 0.11, "In 5p": 0.19, "Sb 5s": 0.07, "Sb 5p": 0.48, "As 4s": 0.016, "As 4p": 0.47}}, "ground_state": {"method": "r²SCAN", "program": "our DFT code", "energy_above_hull_meV_per_atom": 70, "magnetic_order": "none"}, "notes_on_the_results": {"notes": ["Within 1.5 eV of the Fermi level the density of states, per eV and atom and averaged over about 0.1 eV, is highest (0.97) at the lower end of that range. Within 1.5 eV of the Fermi level it is lowest (0.25) at +0.25 eV."]}, "run_times": {"this_property": ["Our DFT code, r²SCAN single point with density of states (12 atoms, 9×9×9 k-mesh, 17×17×17 k-mesh for the density of states): 55 s on 16 vCPUs (AMD EPYC)."]}}